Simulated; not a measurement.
{"fragment": "cyclo[C(CH)CCCHCH]", "formula": "C6H3", "face": "PtSi(011)", "about": "Part of a network of reactions for the thermal atomic layer deposition of PtSi on itself. The slab was cut from the crystal at rev-vdW-DF2's lattice (a = 5.657, b = 3.626, c = 5.967 Å), and is 8.2 Å thick, with its lowest 50% of atoms held and Si outermost. In rev-vdW-DF2 it had the lowest surface energy of 37 endings of 9 low-index faces that aren't polar, each in its smallest cell, at chemical potentials midway between those of the film's equilibria with its two neighbouring solids. In rev-vdW-DF2's tests of this slab with Cl, CO and an adatom, a finer k-mesh than the energies' moved an energy of adsorption by up to 0.02 eV (1.4%), and more held layers by 0.11 eV (9.7%), where the percentages are of those energies' mean size.", "method": "Plane-wave PAW DFT. rev-vdW-DF2 made the structures and vibrations, from starts that learned potentials proposed, and r²SCAN+rVV10, optB88-vdW and RPBE are single points on those structures. optB88-vdW is close kin to rev-vdW-DF2, so their agreement shows little, and RPBE has no dispersion, so it binds large fragments too weakly. A star marks what is adsorbed. Each fragment is alone in its cell on a clean face, where a film that grows is crowded and rough. Energies are electronic, with no zero-point energy unless they say so. The slab is Pt48Si48, with its lowest 48 atoms held, in a cell of 1.58 nm² by 25 Å, with a dipole correction. Its k-mesh is 2×2 shifted for structures and 2×2 shifted for energies, which are extrapolated from a Gaussian smearing of 0.2 eV. Each energy had a search for lower electronic states. rev-vdW-DF2's also tested for a magnet, and the other methods have spin only where it found one. Free molecules and solids were relaxed in rev-vdW-DF2 too, in cells and meshes of their own, and each method has one cutoff for them and the slab. Atoms count as bonded within 1.22 times the sum of their covalent radii plus 0.1 Å, and hollows of different stacking aren't told apart. Wavenumbers are with the slab held still, so by the reduced mass the stretch of a bond to one of its atoms is too low, by up to about half where that atom is much the lighter.", "search": "The learned potential PET-MAD relaxed 112 starts, which were made by docking it at random sites. It then tried 96 changes to the lowest. Another learned potential relaxed 144 more starts. DFT relaxed 5 of the proposed structures.", "known_errors": ["Against 9 binding energies of H, O and small molecules on Ru, Rh and Ir, derived from measurements, the mean absolute error was 0.33 eV (29% of the mean size) in rev-vdW-DF2, 0.49 (43%) in r²SCAN+rVV10, 0.33 (29%) in optB88-vdW and 0.29 (25%) in RPBE. In rev-vdW-DF2, all of them were too strong. RPBE's error is mostly that of NH₃ and two alkanes, which it binds too weakly or not at all. In rev-vdW-DF2, 7 differences between them of over 0.2 eV (0.61 on average) were 25% off, and 100% had the right sign. So rev-vdW-DF2 missed our pass mark (0.2 eV and 25%, with differences under 50% off and 85% right in sign). Trends between faces are barely tested. No measured case had a halogen, a precursor or a large ligand, or was on Mo or a compound.", "A random 75 early fragments were searched again, about three times as hard and from another seed. In rev-vdW-DF2 that found a state over 0.1 eV lower (3% of a mean formation energy) in 6 of them, by at most 0.8 eV. The larger ones among them had had about 50 to 65 starts on PET-MAD, where later ones have 112."], "first_starts_that_became_something_else_on_PET-MAD": {"[CH][C]12[C][C]1[CH][CH]2*": 2, "cyclo[CCCHCCHCH]*": 1, "[CH][C]1[CH][CH]2[C][C]12*": 1, "[C]1[C][C]2[CH][CH]2[CH]1*": 1}, "formation_energy_eV": {"reaction": "6 CH4(g) → cyclo[C(CH)CCCHCH]* + 10.5 H2(g)", "rev-vdW-DF2": 7.81, "r²SCAN+rVV10": 8.66, "optB88-vdW": 7.77, "RPBE": 9.48, "range": "1.71 eV, 20% of their mean size (0.89 eV without RPBE)", "signs": "agree"}, "in_rev-vdW-DF2": {"bonded": "C to 1 Si (×2); C to 1 Pt", "bonds_to_the_slab_Å": {"C1–Si(s)": [1.87], "C4–Pt(s)": [2.11], "C5–Si(s)": [1.9]}, "own_bonds_Å": {"C1–H2": 1.1, "C1–C3": 1.37, "C3–C4": 1.48, "C4–C5": 1.43, "C5–C6": 1.47, "C6–H7": 1.09, "C3–C8": 1.46, "C6–C8": 1.37, "C8–H9": 1.09}, "bader_charge_e": -1.49, "bader_charges_e": {"C1": -0.7, "H2": 0.06, "C3": 0.01, "C4": -0.19, "C5": -0.69, "C6": -0.04, "H7": 0.05, "C8": -0.03, "H9": 0.05}, "work_function_eV": {"clean": 5.07, "with_it": 4.69}, "d_band_centre_of_the_bonded_atoms_when_clean_eV": -3.52, "largest_move_of_a_slab_atom_Å": 0.15, "poses_and_their_eV_above_it_on_the_structures_mesh": [["C to 1 Si (×2); C to 1 Pt", 0.0], ["C to 1 Si; C to 2 Pt; C to 1 Pt and 1 Si", 0.02], ["C to 1 Si (×2); C to 1 Pt", 0.27]], "structure_Å": "C1 0.00 0.00 1.59; H2 0.54 0.60 2.34; C3 -1.35 -0.21 1.73; C4 -2.17 -0.92 0.73; C5 -3.54 -0.73 1.10; C6 -3.54 0.05 2.35; H7 -4.45 0.34 2.88; C8 -2.26 0.32 2.73; H9 -1.96 0.87 3.63; Si(s) 0.82 -0.52 0.00; Pt(s) -1.14 -1.79 -0.89; Si(s) -5.01 -0.97 -0.08"}, "run_times": ["a search for a fragment's poses with the learned potential PET-MAD (105 atoms): 687 s on 16 vCPUs (AMD EPYC).", "relaxations with a learned potential, and not DFT (105 atoms): 29 s on one shared H100.", "rev-vdW-DF2 relaxation of a slab, 6 runs (96 to 105 atoms): 43 to 333 s each on 16 vCPUs (AMD EPYC, Intel Xeon).", "rev-vdW-DF2 single point on a slab, with a search for lower electronic states, 4 runs (96 to 105 atoms): 25 to 417 s each on 16 vCPUs (AMD EPYC, Intel Xeon).", "r²SCAN+rVV10 single point on a slab, with a search for lower electronic states, 2 runs (96 to 105 atoms): 137 to 167 s each on 16 vCPUs (AMD EPYC).", "optB88-vdW single point on a slab, with a search for lower electronic states, 2 runs (96 to 105 atoms): 42 to 178 s each on 16 vCPUs (AMD EPYC, Intel Xeon).", "RPBE single point on a slab, with a search for lower electronic states, 2 runs (96 to 105 atoms): 25 to 122 s each on 16 vCPUs (AMD EPYC, Intel Xeon).", "rev-vdW-DF2 force constants of an adsorbate by finite differences in the DFT code, 2 runs (105 atoms): 515 to 701 s each on 16 vCPUs (AMD EPYC)."]}